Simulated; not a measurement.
{"formula": "HoPt2Si", "space_group": "Pnma", "property": "surface energy and work function", "of": {"face": "(1 0 1)", "termination": "Ho, with Ho at 0.23 Å and Pt2Si at 0.53 Å beneath it as cut"}, "method": {"name": "r²SCAN on a slab", "program": "our DFT code", "known_error": "In our r²SCAN tests, work functions were 0.2 eV too low on average and up to 0.7 (37 faces of 16 crystals), and five elements' mean surface energies within 21% of measurement; compounds' are untested."}, "notes": ["The surface stress is rough: in our test on one face of a metal, it went from 0.8 to 1.9 N/m with the mesh and the thickness.", "The cut breaks 22.2 Ho–Pt (2.98 to 3.49 Å), 9.5 Ho–Si (2.95 to 2.97 Å), 6.4 Pt–Pt (3.00 Å) and 6.4 Pt–Si (2.49 Å) bonds per nm², for the two new faces together.", "The slab is bare and stoichiometric. A learned potential (PET-OMat) chose its cut and starting positions, from which r²SCAN relaxed it. A reconstruction may have been missed, and no other thickness was tried.", "The values leave out spin–orbit coupling.", "The remaining notes are on the crystal's structure and ground state.", "Ho is calculated as trivalent, with its 4f electrons held in the core, so their moment and levels are left out. Its PAW file is pslibrary's, regenerated with an added f projector that was set by agreement with VASP.", "The ground state's values with spin–orbit coupling are our DFT code's without it, plus the changes that VASP finds in r²SCAN, since our DFT code can't add it with our PAW files that hold 4f electrons in the core."], "values": {"surface_energy_J_per_m2": 1.49, "work_function_eV": 3.17, "tensile_surface_stress_averaged_over_directions_N_per_m": 0.7, "outer_atoms_move_out_from_slab_middle_A": {"Ho": -0.15}}, "structure": {"cell": {"a": 7.257, "b": 6.917, "c": 5.489}, "sites": [["Ho", "4c", 0.0262, 0.25, 0.1376], ["Pt", "8d", 0.1815, 0.0507, 0.5908], ["Si", "4c", 0.3792, 0.25, 0.8632]], "relaxed_in": "r²SCAN", "starting_structure": "a calculated one from the Materials Project", "slab": {"atoms": 48, "thickness_A": 13.1, "surface_cell": {"a": 6.92, "b": 9.1, "gamma": 90.0}}}, "ground_state": {"method": "r²SCAN", "program": "our DFT code", "energy_above_hull_meV_per_atom": 0, "magnetic_order_without_4f_moments": "none"}, "run_times": {"this_property": ["The learned potential PET-OMat, first guess at the structure, which DFT may not use (16 atoms): 13 s on 4 vCPUs (AMD EPYC).", "The learned potential PET-OMat, screening and relaxations of candidate slabs, 3 runs (at most 112 atoms): from 61 s (1 face) to 3.6 min (13 faces) on 16 vCPUs (AMD EPYC), summing to 5.8 min.", "Our DFT code, r²SCAN relaxation in a fixed cell, 4 runs (cell with vacuum): from 69 s (32 atoms, 42 k-points, 4 steps) to 3.5 min (48 atoms, 24 k-points, 6 steps) on 16 vCPUs (Intel Xeon), summing to 8.4 min.", "Our DFT code, r²SCAN single point, 7 runs: from 26 s (16 atoms, 720 k-points) to 3.0 min (32 atoms, 80 k-points, cell with vacuum) on 16 vCPUs (Intel Xeon), summing to 11 min.", "Together these used 6.7 vCPU-hours.", "These runs were for 4 cuts of its faces together."]}}